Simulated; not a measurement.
{"formula": "Ag2RuO4", "space_group": "Pnma", "property": "Mössbauer parameters", "of": {"nucleus": "99Ru"}, "method": {"name": "r²SCAN", "program": "dft", "known_error": "In our tests its isomer shifts missed 11 measured ones by 0.06 mm/s on average, of a range of 1.9."}, "notes": ["The parameters are for atoms at rest. Velocities are for the γ ray of 89.4 keV. The coupling is eQVzz, for the excited level's tabulated quadrupole moment Q of +231 mb (Stone, IAEA, INDC(NDS)-0833, 2021).", "The hyperfine field rests on the calculated magnetic order, leaves out its orbital and dipolar parts, which can be as large, and isn't given as a value. In our tests on two oxides, with parallel spins, it was 0.9 and 2.9 times the measured one.", "The isomer shift is against Ru metal, from the density at the nucleus by a straight line that is fitted to the measured shifts of 11 sites. Four of those are complex ions, which we calculated in salts of our own choice. We haven't compared this nucleus's calculated couplings with measured ones.", "The gradients are those of the magnetic state, whose order, uneven filling of the orbitals or slight distortion can give a site a gradient or an asymmetry that the structure's symmetry forbids.", "The gradient at Ru depends on how its open d shell is filled, which spin–orbit coupling, left out here, can change. In our tests on four salts of Fe with nearly degenerate d orbitals, the splittings were mostly 1.6 to 3 times too large.", "The remaining notes are on the crystal's structure and ground state.", "r²SCAN can choose the wrong magnetic order, or give one to a crystal that really has none."], "caution": "The crystal's structure or ground state is in some doubt; see the notes after the results.", "values": {"sites": {"Ru": {"isomer_shift_mm_per_s": 0.27, "quadrupole_coupling_mm_per_s": -1.18, "Vzz_1e21_V_per_m2": -15.2, "asymmetry": 0.5, "Vzz_axis": "at 89° to its shortest bond (to O)", "contact_hyperfine_field_T": null}}}, "structure": {"cell": {"a": 7.074, "b": 9.338, "c": 5.492}, "sites": [["Ag", "8d", 0.0372, 0.0764, 0.2237], ["Ru", "4c", 0.2543, 0.25, 0.7527], ["O", "4c", 0.0032, 0.25, 0.9185], ["O", "4c", 0.3531, 0.25, 0.0475], ["O", "8d", 0.2049, 0.0804, 0.6141]], "relaxed_in": "r²SCAN", "starting_structure": "a calculated one from the Open Quantum Materials Database"}, "ground_state": {"method": "r²SCAN", "program": "dft", "energy_above_hull_meV_per_atom": 0, "magnetic_order": "antiferromagnetic"}, "notes_on_the_results": {"notes": ["At Ru the calculation gives a contact hyperfine field of size 26.1 T.", "By Löwdin's projections, Ru's d orbitals hold 5.99 electrons, and dxy + dx²−y² − (dxz + dyz)/2 − dz² is −0.34, with z along the axis of Vzz. These counts move charge from anions to cations, so they compare only between sites with like neighbours, and to about 0.03 electron. A positive imbalance makes Vzz more positive, but uneven p orbitals, which aren't counted, often outweigh it.", "The remaining notes are on the crystal's structure and ground state.", "Without a U, the gap in r²SCAN of a compound with moments on an open d shell can be several times too narrow.", "The ground state leaves out spin–orbit coupling, which is strong on Ru, and can change or remove the moments, and with them the order and any gap."]}, "run_times": {"this_property": ["r²SCAN single point with electric field gradients (28 atoms, 120 k-points, spin-polarised): 42 s on 16 vCPUs (AMD EPYC).", "r²SCAN single point (28 atoms, 120 k-points, spin-polarised): 1.7 min on 16 vCPUs (Intel Xeon).", "Together these used 38 vCPU-minutes."]}}